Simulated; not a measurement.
{"formula": "BaCuSn4", "space_group": "Cmcm", "property": "relaxed structure and formation energy", "method": {"name": "r²SCAN", "program": "dft", "known_error": "On alloys and other crystals with few anions or none in our tests, it missed measured formation enthalpies by 0.05 eV per atom and volumes by 1.5% on average. Its competing phases and elements may have used any of our builds. Put on one zero, their energies agreed within 0.13 meV per atom in nine of ten, but about one magnetic run in fifty ended in another state."}, "notes": ["A learned potential took the relaxation's first steps, and DFT finished it. No distortion of lower symmetry was looked for, except any that an order of spins or orbitals brings, so the crystal may be unstable against one.", "The values with spin–orbit coupling rest on a further run, with no atom moved. All the others leave it out.", "The hull is built from a list of measured and predicted phases of these elements, in the same method. Most of those were relaxed by a learned potential and then loosely by DFT, which in a few left the potential's cell as it was.", "In our tests the cohesive energies of 22 transition metals missed by 0.4 eV per atom on average, and a compound carries its elements' errors in proportion.", "The states at the Fermi level are averaged over about 0.1 eV.", "A label such as Sn1 counts that element's sites, in the structure's order.", "The formation energy is relative to bcc Ba, fcc Cu and grey Sn.", "Our list of phases has no other structure of this formula, so none was compared.", "r²SCAN puts grey tin, the reference for Sn, about 0.1 eV per atom too far below white tin, the metal (against the real difference in Mehl et al., arXiv:2010.07168). So a metal's formation energy can be about 0.1 eV too high for each Sn atom, as our fit to measured intermetallics also finds, with a wide scatter. That changes its energy above the hull only where elemental Sn is a competing phase."], "values": {"formation_energy_eV_per_atom": -0.253, "energy_above_hull_meV_per_atom": 99, "cohesive_energy_eV_per_atom": 3.42, "band_gap_eV": 0.0, "states_at_fermi_level_per_eV_per_atom": 0.41, "unenhanced_sommerfeld_coefficient_mJ_per_K2_per_mol_of_atoms": 0.96, "density_g_per_cm3": 6.97, "volume_Å3_per_atom": 26.84, "magnetic_order": "none", "formation_energy_with_spin_orbit_eV_per_atom": -0.252, "band_gap_with_spin_orbit_eV": 0.0, "states_at_fermi_level_with_spin_orbit_per_eV_per_atom": 0.41, "dimensions_of_bonding": 3, "is_polar": false, "nearest_neighbours_Å": {"Cu–Sn": 2.68, "Sn–Sn": 2.98, "Ba–Sn": 3.49}, "neighbours": {"Ba": "13 Sn at 3.49 to 3.99 Å", "Cu": "7 Sn (1 at 2.68, 4 at 2.78 and 2 at 2.81 Å)", "Sn1": "8 Sn (4 at 3.25, 2 at 3.63 and 2 at 3.70 Å) and 4 Ba at 3.67 Å", "Sn2": "1 Cu at 2.68 Å, 8 Sn (4 at 3.25 and 4 at 3.58 Å) and 3 Ba (1 at 3.58 and 2 at 3.72 Å) [distorted cuboctahedron]", "Sn3": "3 Cu (2 at 2.78 and 1 at 2.81 Å), 6 Sn at 2.98 to 3.70 Å and 3 Ba (2 at 3.49 and 1 at 3.99 Å)"}, "lowest_mixture_of_other_formulas": [{"formula": "BaCuSn3", "space_group": "I4mm", "share_of_atoms": 0.833, "formation_energy_eV_per_atom": -0.422, "structure_is_by_analogy": true}, {"formula": "Sn", "share_of_atoms": 0.167}], "energy_above_that_mixture_meV_per_atom": 99}, "structure": {"cell": {"a": 4.625, "b": 19.162, "c": 7.269}, "sites": [["Ba", "4c", 0, 0.3857, 0.25], ["Cu", "4c", 0, 0.7125, 0.25], ["Sn", "4a", 0, 0, 0], ["Sn", "4c", 0, 0.5728, 0.25], ["Sn", "8f", 0, 0.1925, 0.0451]], "relaxed_in": "r²SCAN", "before_relaxation": {"source": "a calculated one from the Alexandria database", "space_group": "Cmcm", "cell": {"a": 4.794, "b": 18.573, "c": 7.365}, "sites": [["Ba", "4c", 0, 0.3853, 0.25], ["Cu", "4c", 0, 0.7193, 0.25], ["Sn", "4a", 0, 0, 0], ["Sn", "4c", 0, 0.5745, 0.25], ["Sn", "8f", 0, 0.1892, 0.0484]]}}, "notes_on_the_results": {"notes": ["The relaxed crystal is itself among the listed phases, one from Alexandria.", "No lower state came from starting with parallel or opposed spins."]}, "run_times": {"relaxation_and_ground_state": ["The learned potential PET-MAD, first guess at the structure, which DFT may not use (12 atoms): 10 s on 4 vCPUs (Intel Xeon).", "r²SCAN single point, 4 runs (12 atoms): from 18 s (144 k-points, light settings) to 27 s (36 k-points, spin-polarised) on 4 vCPUs, summing to 87 s.", "r²SCAN single point, 8 runs: from 8 s (12 atoms, 135 k-points, spin-polarised, light settings) to 1.9 min (24 atoms, 96 k-points, spin-polarised, light settings) on 16 vCPUs, summing to 3.9 min.", "r²SCAN relaxation (12 atoms, 120 k-points, 7 steps): 17 s on 16 vCPUs (AMD EPYC).", "r²SCAN single point with band energies (12 atoms, 162 k-points, bands at 152 k-points): 15 s on 16 vCPUs (AMD EPYC).", "r²SCAN single point with density of states (12 atoms, 80 k-points, 640-point k-mesh for the density of states): 18 s on 16 vCPUs (AMD EPYC).", "r²SCAN+SOC single point with density of states (12 atoms, 80 k-points, 640-point k-mesh for the density of states): 44 s on 16 vCPUs (AMD EPYC).", "Together these used 93 vCPU-minutes."]}}